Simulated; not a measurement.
{"material": "amorphous SiO₂/largely crystalline HfO₂ with an oxide layer of 50% Dy and 50% Pr", "family": "dipole layers between amorphous silica and largely crystalline hafnia", "design": {"dopant": "Pr", "codopant": "Dy", "share": 50}, "added_cations_1e14_per_cm2": {"Dy": 3.63, "Pr": 3.63}, "method": "Learned potentials made this structure. NEP89 quenched the two films, and PET-MAD relaxed them, and then, with every mass set to 25 u, melted the middle of the stack at 5000 K, held it at 3200 K for 4.5 ps, cooled it to 1400 K in 9 ps and then to 100 K, and relaxed it. r²SCAN in our DFT code at 500 eV (PAW, Γ point, dipole correction) then relaxed it for up to 12 steps, towards 0.12 eV/Å. Atoms tagged 0 stayed where the potentials put them, and those tagged 2 moved as one body. The undoped stacks' and crystalline oxides' values were calculated beforehand in our DFT code, with the same PAW files. A threshold shift is the vacuum step of a blank, which is the same stack with a layer of HfO₂, less this stack's. The learned potential is poor for open 4f shells, so it melted Y in place of Dy, and only the DFT relaxation tells the two apart. There Dy is trivalent, with its 4f electrons held in the core, so their levels are left out of the gap. The learned potential is poor for open 4f shells, so it melted La in place of Pr, and only the DFT relaxation tells the two apart. There Pr is trivalent, with its 4f electrons held in the core, so their levels are left out of the gap.", "check_against_measurements": "This method missed its check: for six elements, differences between mean shifts were 0.32 V off, where 0.25 was allowed and predicting no change gives 0.44. That supports a large change's direction, and not its size. The other quantities are unchecked. Measured with Dy alone, in other stacks: about −0.25 V from a 1 nm cap, of which an unknown share reached the interface (Van Elshocht et al., Journal of Vacuum Science and Technology B 27, 209, 2009). No measured shift was compared for Pr.", "limits": "There is no silicon channel, gate metal or fixed charge, and the layer was put at the interface by hand. The potentials have no explicit long-range electrostatics. PET-MAD's energies favour large dipoles more than r²SCAN's do, so it probably exaggerates differences between layers. The slab's free faces can set its gap. The melt's height is fixed by an assumed volume for each oxide, which the added thickness mostly repeats.", "note": "This is one small glass. Its step scatters from glass to glass by 0.6 to 1.2 V, depending on the layer, so only the mean of many is a prediction. A state's shares are as our DFT code divides it among the atoms, and another division would give other shares.", "caution": "Some of these results are doubtful; see the notes after them.", "zero_of_the_shifts": "The blank only adds HfO₂ to HfO₂, which should shift nothing, yet its vacuum step lies 0.26 ± 0.05 V from that of the stack with no layer, for an unknown cause. So the zero of these shifts is unsure by about that much, and those from the blank were mostly more negative than the measured ones.", "threshold_shift_of_all_cells_V": {"mean": -0.549, "standard_error": 0.068, "cells": 128, "mean_from_the_stack_with_no_layer": -0.284}, "r2SCAN": {"vacuum_step_hafnia_less_silica_eV": 0.364, "slab_gap_eV": 3.856, "highest_filled_state_shares": {"O": 0.96, "Si": 0.0, "Hf": 0.04, "Dy": 0.0, "Pr": 0.0}, "lowest_empty_state_shares": {"O": 0.66, "Si": 0.24, "Hf": 0.0, "Dy": 0.01, "Pr": 0.08}, "threshold_shift_V": -1.781, "largest_force_left_eV_per_angstrom": 0.11, "dopants": {"Dy": {"effective_coordination_number": 5.95, "oxygen_bond_angstrom": 2.295, "share_of_its_oxygens_on_Si": 0.43, "share_of_its_oxygens_on_Hf": 0.52}, "Pr": {"effective_coordination_number": 5.06, "oxygen_bond_angstrom": 2.413, "share_of_its_oxygens_on_Si": 0.63, "share_of_its_oxygens_on_Hf": 0.32}}, "Si_O_Si_bridges": 42, "oxygens_on_one_Si": 12, "O_O_bonds": 0}, "structure_from_the_learned_potentials": {"cell_angstrom": [10.5, 10.5, 30.0], "elements": "O O O O O O Si O O O O O Si Si O O Si O O Si O O Si Si O O O Si O Si Si O O O O O Si O O O Si O O Si Si Si O Si Si Si Si Si O O Si Si O O O O O Si O O Si O O O O O O O Hf O Hf Hf O Hf Hf Hf O Hf O O O O O O O Hf Hf O Hf Hf O O O O Hf O O O Hf O O O O Hf O O O O O Hf O O O Hf Hf Hf O Hf O O O Hf Hf O O O O O O O O O O Hf Hf O O O Hf O O O Dy O O Dy O Dy Pr O Pr O O Dy Pr O O Pr O O", "tags": "11011101000011110100001111110101011001101010001011111001111110011000000121112121222212212121211121221121211211122111211112222122112212222121112211111111111111111111", "positions_angstrom": [[6.236, 3.627, 11.406], [5.774, 9.488, 15.82], [5.738, 10.232, 6.587], [7.498, 0.785, 14.532], [9.378, 5.316, 12.93], [2.327, 1.928, 9.652], [6.43, 6.566, 7.815], [0.884, 9.464, 11.484], [1.25, 0.537, 7.7], [0.655, 1.933, 5.58], [3.642, 8.702, 7.025], [6.142, 5.999, 9.337], [2.287, 2.703, 12.768], [5.008, 6.635, 10.328], [10.049, 1.366, 9.433], [5.145, 1.742, 10.179], [0.728, 7.141, 8.216], [1.532, 1.35, 12.246], [9.621, 7.134, 5.669], [8.644, 1.46, 8.554], [10.139, 5.967, 7.974], [3.02, 0.403, 5.907], [4.777, 4.146, 12.01], [1.857, 10.061, 14.812], [7.314, 6.894, 13.365], [7.334, 1.388, 11.837], [9.533, 7.754, 11.953], [10.257, 4.067, 13.5], [0.461, 9.756, 5.474], [5.902, 7.733, 13.039], [0.999, 1.764, 8.737], [4.295, 5.44, 11.168], [2.16, 6.698, 7.564], [0.821, 7.367, 9.848], [9.31, 2.753, 13.379], [4.944, 6.432, 7.101], [1.363, 0.512, 6.084], [7.631, 2.417, 9.408], [9.506, 7.465, 14.634], [7.773, 0.113, 8.328], [3.728, 1.07, 9.84], [8.379, 9.39, 6.158], [1.541, 7.042, 12.463], [7.14, 9.61, 7.215], [4.124, 10.233, 6.964], [3.674, 7.267, 7.736], [3.38, 10.447, 10.959], [10.28, 2.947, 6.564], [0.614, 7.8, 11.405], [8.974, 6.872, 13.246], [2.156, 10.346, 11.985], [6.622, 2.199, 10.651], [1.818, 8.595, 15.473], [0.056, 8.493, 7.621], [9.87, 8.713, 6.168], [6.166, 10.338, 14.515], [2.683, 9.83, 13.405], [2.856, 2.533, 14.289], [5.118, 4.266, 13.556], [0.304, 4.393, 14.975], [5.015, 0.979, 14.096], [9.252, 5.818, 6.617], [8.962, 2.128, 7.102], [5.62, 7.629, 11.438], [3.917, 1.616, 15.151], [9.746, 4.379, 5.973], [3.961, 7.389, 9.331], [6.796, 8.162, 7.878], [7.65, 5.815, 7.023], [4.055, 0.388, 8.458], [0.745, 3.134, 7.88], [6.401, 9.288, 13.278], [5.204, 6.702, 22.995], [10.29, 4.253, 18.594], [5.114, 0.415, 19.378], [8.751, 5.755, 19.13], [5.204, 2.818, 24.469], [7.049, 8.444, 20.363], [3.454, 4.114, 24.099], [1.746, 0.426, 19.256], [1.704, 2.818, 24.471], [6.955, 9.365, 24.096], [10.454, 0.335, 22.71], [6.954, 2.864, 22.514], [8.885, 9.476, 20.153], [5.207, 8.07, 24.466], [5.204, 0.01, 24.521], [6.316, 1.959, 18.855], [3.452, 2.863, 22.514], [5.231, 5.751, 19.032], [3.454, 9.364, 24.096], [0.425, 9.48, 18.419], [6.952, 4.114, 24.099], [10.385, 2.941, 20.316], [5.21, 9.456, 20.749], [6.972, 4.412, 18.454], [3.454, 0.336, 22.707], [8.336, 1.851, 17.266], [8.702, 6.7, 22.997], [10.458, 8.115, 22.51], [1.756, 9.492, 20.666], [8.643, 1.764, 20.822], [10.454, 9.362, 24.098], [1.604, 1.629, 20.882], [3.455, 5.587, 22.71], [8.943, 5.957, 17.011], [5.157, 1.69, 20.955], [1.704, 6.7, 22.994], [8.747, 9.132, 16.954], [1.679, 4.071, 20.43], [8.662, 4.276, 20.522], [8.705, 8.069, 24.468], [8.704, 0.011, 24.526], [6.991, 3.078, 20.446], [3.404, 1.654, 18.982], [3.698, 4.441, 18.716], [10.455, 2.862, 22.517], [8.878, 0.043, 18.337], [0.068, 8.303, 20.372], [3.502, 3.169, 20.353], [3.524, 9.662, 18.735], [5.205, 1.451, 22.996], [3.455, 8.113, 22.512], [1.704, 5.26, 24.522], [5.204, 5.26, 24.523], [6.591, 2.888, 17.12], [1.704, 1.45, 22.998], [8.706, 2.819, 24.471], [7.094, 7.043, 18.881], [5.326, 4.257, 20.576], [8.7, 5.26, 24.525], [6.953, 5.586, 22.709], [10.439, 6.948, 18.87], [6.958, 8.115, 22.511], [1.704, 8.068, 24.465], [6.957, 0.338, 22.708], [1.705, 0.01, 24.524], [3.476, 8.281, 20.454], [10.453, 4.114, 24.1], [1.757, 6.959, 20.823], [5.24, 6.952, 20.782], [8.752, 7.017, 20.849], [8.706, 1.452, 23.0], [10.452, 5.586, 22.711], [3.544, 3.072, 11.827], [0.412, 0.195, 14.598], [9.531, 3.8, 16.6], [4.831, 2.351, 16.243], [5.3, 6.473, 17.015], [6.97, 2.91, 13.665], [4.702, 7.289, 14.013], [0.038, 7.785, 16.718], [3.842, 8.24, 16.823], [6.828, 9.899, 18.812], [7.243, 7.375, 16.239], [7.518, 3.794, 15.569], [1.916, 6.363, 16.597], [1.797, 5.591, 18.847], [9.268, 0.376, 13.026], [0.031, 1.481, 18.817], [2.946, 0.419, 15.747], [2.497, 6.208, 14.341], [3.557, 7.06, 18.859], [1.191, 3.894, 12.679]]}, "structure_after_r2SCAN": {"cell_angstrom": [10.5, 10.5, 30.0], "elements": "O O O O O O Si O O O O O Si Si O O Si O O Si O O Si Si O O O Si O Si Si O O O O O Si O O O Si O O Si Si Si O Si Si Si Si Si O O Si Si O O O O O Si O O Si O O O O O O O Hf O Hf Hf O Hf Hf Hf O Hf O O O O O O O Hf Hf O Hf Hf O O O O Hf O O O Hf O O O O Hf O O O O O Hf O O O Hf Hf Hf O Hf O O O Hf Hf O O O O O O O O O O Hf Hf O O O Hf O O O Dy O O Dy O Dy Pr O Pr O O Dy Pr O O Pr O O", "tags": "11011101000011110100001111110101011001101010001011111001111110011000000121112121222212212121211121221121211211122111211112222122112212222121112211111111111111111111", "positions_angstrom": [[6.2, 3.644, 11.328], [5.734, 9.634, 15.713], [5.738, 10.232, 6.587], [7.426, 0.913, 14.462], [9.312, 5.416, 12.884], [2.339, 1.912, 9.623], [6.43, 6.566, 7.815], [0.902, 9.461, 11.548], [1.25, 0.537, 7.7], [0.655, 1.933, 5.58], [3.642, 8.702, 7.025], [6.142, 5.999, 9.337], [2.226, 2.794, 12.578], [5.008, 6.654, 10.313], [10.047, 1.365, 9.423], [5.176, 1.664, 10.193], [0.728, 7.141, 8.216], [1.496, 1.399, 12.169], [9.621, 7.134, 5.669], [8.644, 1.46, 8.554], [10.139, 5.967, 7.974], [3.02, 0.403, 5.907], [4.738, 4.161, 11.887], [1.862, 10.434, 14.929], [7.28, 7.017, 13.329], [7.405, 1.46, 11.803], [9.521, 7.79, 11.857], [10.256, 4.173, 13.337], [0.461, 9.756, 5.474], [5.857, 7.828, 13.007], [0.999, 1.764, 8.737], [4.242, 5.457, 11.075], [2.16, 6.698, 7.564], [0.838, 7.395, 9.837], [9.304, 2.86, 13.277], [4.944, 6.432, 7.101], [1.363, 0.512, 6.084], [7.615, 2.436, 9.355], [9.454, 7.668, 14.53], [7.773, 0.113, 8.328], [3.733, 1.042, 9.861], [8.379, 9.39, 6.158], [1.528, 7.0, 12.465], [7.14, 9.61, 7.215], [4.124, 10.233, 6.964], [3.674, 7.267, 7.736], [3.358, 10.441, 10.992], [10.28, 2.947, 6.564], [0.633, 7.798, 11.419], [8.939, 6.984, 13.177], [2.141, 10.383, 12.044], [6.635, 2.203, 10.625], [1.821, 9.097, 15.782], [0.056, 8.493, 7.621], [9.87, 8.713, 6.168], [6.088, 10.475, 14.396], [2.631, 10.007, 13.517], [2.851, 2.836, 14.096], [5.014, 4.383, 13.433], [0.45, 4.492, 14.753], [4.954, 1.121, 13.915], [9.252, 5.818, 6.617], [8.962, 2.128, 7.102], [5.596, 7.662, 11.406], [3.963, 1.938, 14.96], [9.746, 4.379, 5.973], [3.961, 7.389, 9.331], [6.796, 8.162, 7.878], [7.65, 5.815, 7.023], [4.055, 0.388, 8.458], [0.745, 3.134, 7.88], [6.31, 9.401, 13.179], [5.373, 6.772, 22.775], [10.471, 4.382, 18.411], [5.254, 0.48, 19.146], [8.913, 5.85, 18.95], [5.373, 2.888, 24.248], [7.205, 8.552, 20.175], [3.623, 4.184, 23.878], [1.91, 0.513, 19.043], [1.873, 2.888, 24.25], [7.124, 9.435, 23.876], [10.623, 0.405, 22.49], [7.123, 2.934, 22.294], [9.027, 9.568, 20.028], [5.376, 8.14, 24.246], [5.373, 0.08, 24.3], [6.381, 2.08, 18.6], [3.621, 2.933, 22.293], [5.377, 5.848, 18.828], [3.623, 9.434, 23.876], [0.485, 9.604, 18.331], [7.121, 4.184, 23.878], [10.562, 3.038, 20.1], [5.351, 9.537, 20.531], [7.17, 4.53, 18.298], [3.623, 0.406, 22.486], [8.483, 2.036, 17.124], [8.871, 6.77, 22.776], [10.627, 8.185, 22.289], [1.932, 9.579, 20.464], [8.798, 1.819, 20.526], [10.624, 9.432, 23.877], [1.767, 1.707, 20.659], [3.624, 5.657, 22.489], [9.09, 6.051, 16.832], [5.334, 1.758, 20.727], [1.873, 6.77, 22.774], [8.872, 9.287, 16.833], [1.859, 4.152, 20.225], [8.831, 4.352, 20.329], [8.874, 8.139, 24.247], [8.873, 0.081, 24.305], [7.151, 3.148, 20.225], [3.559, 1.745, 18.76], [3.86, 4.52, 18.501], [10.624, 2.932, 22.296], [9.047, 0.194, 18.237], [0.226, 8.41, 20.173], [3.689, 3.241, 20.138], [3.666, 9.731, 18.499], [5.374, 1.521, 22.775], [3.624, 8.183, 22.291], [1.873, 5.33, 24.301], [5.373, 5.33, 24.302], [6.747, 3.076, 16.955], [1.873, 1.52, 22.777], [8.874, 2.89, 24.25], [7.263, 7.173, 18.667], [5.495, 4.337, 20.367], [8.87, 5.33, 24.304], [7.122, 5.656, 22.488], [10.612, 7.054, 18.654], [7.127, 8.185, 22.29], [1.873, 8.139, 24.245], [7.126, 0.408, 22.488], [1.874, 0.08, 24.303], [3.628, 8.368, 20.234], [10.622, 4.184, 23.88], [1.915, 7.033, 20.597], [5.397, 7.035, 20.563], [8.919, 7.096, 20.635], [8.875, 1.522, 22.779], [10.621, 5.656, 22.49], [3.517, 3.091, 11.65], [0.432, 0.57, 14.635], [9.703, 3.896, 16.435], [5.026, 2.72, 15.867], [5.469, 6.492, 16.838], [6.951, 3.018, 13.626], [4.648, 7.378, 13.962], [0.131, 7.931, 16.573], [3.905, 8.231, 16.572], [7.013, 10.042, 18.663], [7.391, 7.53, 16.169], [7.698, 3.952, 15.388], [2.12, 6.5, 16.249], [1.952, 5.674, 18.686], [9.291, 0.515, 13.08], [0.23, 1.628, 18.574], [2.966, 0.895, 15.715], [2.692, 5.854, 14.153], [3.692, 7.131, 18.641], [1.118, 3.96, 12.397]]}, "notes_on_the_results": {"known_limit": "Where our DFT code holds a lanthanide's 4f shell in the core, it uses pslibrary's PAW files with an added f projector. That projector was set by agreement with VASP, so a repeat in VASP isn't wholly independent. "}, "run_times": ["melt and quench of 2 cells with the learned potential PET-MAD, 64 runs (164 atoms): 3,172 to 6,674 s each on 4 vCPUs (AMD EPYC, Intel Xeon).", "r²SCAN relaxation in our DFT code, 128 runs (164 atoms): 151 to 1,107 s each on 16 vCPUs (AMD EPYC, Intel Xeon).", "HSE06 single point in our DFT code, 4 runs (164 atoms): 592 to 872 s each on 16 vCPUs (AMD EPYC, Intel Xeon)."]}